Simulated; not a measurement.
{"formula": "CaAuZnGa2", "space_group": "Imm2", "property": "orbital make-up of the electronic states", "method": {"name": "r²SCAN, with Löwdin's projections of the states", "program": "our DFT code", "known_error": "In our tests on 61 crystals, our DFT code and VASP agreed within 0.05 eV on a centre and 1 point on a share nine times in ten, but another choice of orbitals often changes a share by 10 to 60% of itself, and typically moves a centre by 0.1 eV, or by 0.3 for an early metal's d and 0.7 for a metal's p."}, "notes": ["Our DFT code projects the states on free atoms' orbitals, made orthogonal by Löwdin's method, and our own script averages over energy, so counts and shares are approximate.", "A shell's centre is the mean energy of the middle 80% of its filled states, over all its element's atoms, and its marks are the means around their 10% and 90% points. Its count includes its share of the bonds, so a formally empty shell has one too.", "In our tests against measurement (in arXiv:1505.05245 and arXiv:2007.11150), r²SCAN put the d states of Zn and Cd 1.6 to 3.2 eV too high.", "Energies are from the Fermi level, and states are counted down to −12 eV, or −17 for Zn 3d, Ga 4s and Ga 4p. A shell may have gaps between its marks, so its centre is a mean and needn't be a level. Weight in a distant band can pull a mark far out, and the centre too.", "Densities of states are of both spins, and are converged to about 5%, except beside narrow peaks and in dips. Those at the Fermi level are averaged over about 0.1 eV, so beside a steep edge they take in its tail.", "The rest of the states lies in shells that aren't named, such as most elements' outer s, or in no orbital, as between the atoms. Most metals' empty p shells aren't projected on, so their neighbours' counts and shares take in part of that weight.", "The empty d shell of Ca is projected on for the shares, and not for the counts.", "The d shell of Ca is wide enough to take in part of the neighbours' states, so its weight at the Fermi level can be too high.", "These states are calculated without spin–orbit coupling, which would split Au 5d."], "values": {"filled_shells": {"Au 5d": {"electrons_per_atom": 9.7, "centre_eV": -5.12, "lower_mark_eV": -6.2, "upper_mark_eV": -4.0}, "Zn 3d": {"electrons_per_atom": 10.0, "centre_eV": -7.53, "lower_mark_eV": -7.8, "upper_mark_eV": -6.9}, "Ga 4s": {"electrons_per_atom": 1.3, "centre_eV": -6.56, "lower_mark_eV": -9.6, "upper_mark_eV": -1.9}, "Ga 4p": {"electrons_per_atom": 2.8, "centre_eV": -3.08, "lower_mark_eV": -7.4, "upper_mark_eV": -0.5}}, "states_at_the_fermi_level_per_eV_per_atom": 0.36, "mean_states_per_eV_per_atom_in_ranges_from_the_fermi_level": {"−1.5 to 0 eV": 0.39, "−0.3 to 0 eV": 0.38, "0 to 0.3 eV": 0.35, "0 to 1.5 eV": 0.28}, "shares_at_the_fermi_level_percent": {"Ga 4p": 49, "Ca 3d": 20, "Ga 4s": 5, "Au 5d": 4, "Zn 3d": 1, "the rest": 20}, "states_at_the_fermi_level_per_eV_per_atom_of_its_element": {"Ca 3d": 0.37, "Au 5d": 0.081, "Zn 3d": 0.013, "Ga 4s": 0.042, "Ga 4p": 0.44}}, "structure": {"cell": {"a": 4.151, "b": 4.219, "c": 11.171}, "sites": [["Ca", "2a", 0, 0, 0], ["Au", "2a", 0, 0, 0.3893], ["Zn", "2b", 0, 0.5, 0.7438], ["Ga", "2a", 0, 0, 0.6152], ["Ga", "2b", 0, 0.5, 0.2506]], "relaxed_in": "r²SCAN", "starting_structure": "a calculated one from the Alexandria database"}, "ground_state": {"method": "r²SCAN", "program": "our DFT code", "energy_above_hull_meV_per_atom": 4, "magnetic_order": "none"}, "notes_on_the_results": {"notes": ["Within 1.5 eV of the Fermi level the density of states, per eV and atom and averaged over about 0.1 eV, is highest (0.48) at −0.60 eV. It stays above half of that from −2.83 to +1.13 eV, which reaches beyond those 1.5 eV. Within 1.5 eV of the Fermi level it is lowest (0.17) at the upper end of that range."]}, "run_times": {"this_property": ["Our DFT code, r²SCAN single point with density of states, 2 runs (5 atoms, 9×9×9 k-mesh, 17×17×17 k-mesh for the density of states): 31 to 34 s each on 16 vCPUs (AMD EPYC).", "Of these, the runs added for the analysis of the shells (methods run: r²SCAN) used 8.3 vCPU-minutes.", "Of these, the runs added for the analysis of the Fermi level (methods run: r²SCAN) used 9.1 vCPU-minutes.", "A calculation may also rest on runs that weren't added for it."]}}